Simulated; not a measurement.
{"formula": "BiOBr", "space_group": "P4/nmm", "property": "the electronic and static permittivities, Born charges and optical vibrations at Γ", "method": {"name": "the dielectric response, starting from the crystal as relaxed in HSE06", "program": "our DFT code", "run_in": "HSE06", "as_run": ["Our DFT code calculated the response to a field and the vibrations at Γ by perturbation theory in HSE06, for the relaxed crystal."], "by_quantity": ["birefringence: HSE06, of the electrons alone, at long wavelengths; in size", "refractive index: HSE06, of the electrons alone, at long wavelengths"], "in_general": "Perturbation theory gives the electronic permittivity and, except in most magnets, the Born charges. Where it can't take the ground state's functional, another stands in. Harmonic vibrations give the ions' part. Against measurements, r²SCAN's electronic permittivity was typically 5% off (HSE06's 2%), at worst 31% high or 66% low, and the top frequency 3%. Across 120 crystals, r²SCAN's static permittivity was typically 4% off below 20, and 21% above. Our DFT code gives the electrons' response and force constants. A repeat uses VASP. Our own scripts take slopes where runs give only forces or Berry phases, impose symmetry and sum rules, find the modes, and apply Gonze and Lee's formulas."}, "notes": ["Our DFT code calculated the response to a field and the vibrations at Γ by perturbation theory in HSE06, for the relaxed crystal."], "values": {"electronic_permittivity": 5.0, "static_permittivity": 54.1, "refractive_index": 2.235, "birefringence": 0.493, "lowest_optical_vibration_at_Γ_in_cm⁻¹": 50, "highest_vibration_at_Γ_without_the_longitudinal_shift_in_cm⁻¹": 499, "highest_vibration_at_Γ_with_the_longitudinal_shift_in_cm⁻¹": 538}, "structure": {"origin_choice": 2, "cell": {"a": 3.905, "c": 9.183}, "sites": [["Bi", "2c", 0.25, 0.25, 0.1353], ["O", "2a", 0.75, 0.25, 0], ["Br", "2c", 0.25, 0.25, 0.6909]], "relaxed_in": "HSE06", "starting_structure": "a measured one from the Crystallography Open Database"}, "notes_on_the_results": {"notes": ["Electronic permittivity ε∞, with the ions held: 5.70 in the plane of a and b and 3.59 along c, with a mean of 5.00. Well below the gap and above the vibrations, the mean gives a refractive index of 2.235, and the birefringence is 0.493, with the lower index for a field along c.", "Born charges in e, as means over directions: Bi +4.61 (principal values +2.54, +5.64 and +5.64), O −2.94 (principal values −3.56, −3.56 and −1.71), Br −1.67 (principal values −2.08, −2.08 and −0.83).", "Static permittivity, with the ions free and the cell held: 78.6 in the plane of a and b and 5.18 along c, with a mean of 54.1. Of the 49.1 that the ions add to the mean, 43.3 comes from the vibration at 50 cm⁻¹ (kinetic energy 70% Br and 29% Bi) and 5.25 from that at 261 cm⁻¹ (94% O). The polar vibrations' mean frequency, weighted by what each adds and taken over inverse squares, is 53 cm⁻¹.", "Optical vibrations at Γ, without the longitudinal shift, in cm⁻¹: 50* (×2), 56 (×2), 73 (×2), 101, 113*, 167, 261* (×2), 385, 434 (×2), 499*. Those marked * are infrared-active. The lowest one's kinetic energy is 70% Br and 29% Bi, and the highest one's 94% O. With the field that a long polar wave brings, the highest frequency in any direction is 538 cm⁻¹."]}, "run_times": {"this_calculation": ["Our DFT code, HSE06 DFPT Γ-point phonons with their ground state (6 atoms, 64 k-points): 60 s on 16 vCPUs (AMD EPYC).", "Our DFT code, HSE06 single point (6 atoms, 16 k-points): 4 s on 16 vCPUs (AMD EPYC).", "Our DFT code, HSE06 DFPT permittivity and Born charges with their ground state (6 atoms, 16 k-points, 16-point k-mesh for the field's response in a reduced basis, 3×3×3 k-mesh for the exact exchange in that response): 6.7 min on 32 vCPUs (Intel Xeon).", "Together these used 3.9 vCPU-hours."]}}